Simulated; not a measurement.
{"formula": "Tb10B2Br15", "space_group": "P-1", "property": "plasma frequency and Fermi velocity", "method": {"name": "r²SCAN+rVV10", "program": "Our DFT code and BoltzTraP2 26.3.1", "known_error": "In our tests on 28 metals, its plasma frequencies missed the measured ones by 13% in the median and were mostly too high, most of all in the magnets Fe and FeSn, at 1.7 and 2.6 times the measured."}, "notes": ["BoltzTraP2 interpolated the bands from 1156 irreducible k-points. The sums over the Fermi surface are at 300 K, without spin–orbit coupling. The plasma frequency is Drude's, unscreened. All electrons are taken to have one mean free path λ, which isn't calculated. Correlations that make electrons heavier are left out.", "The remaining notes are on the crystal's structure and ground state.", "Tb is calculated as trivalent, with its 4f electrons held in the core, so their moment and levels are left out. Its PAW file is pslibrary's, regenerated with an added f projector that was set by agreement with VASP."], "structure": {"cell": {"a": 8.92, "b": 9.689, "c": 10.494, "alpha": 91.09, "beta": 114.54, "gamma": 110.93}, "sites": [["Tb", "2i", 0.1983, 0.5876, 0.7199], ["Tb", "2i", 0.2751, 0.9243, 0.9505], ["Tb", "2i", 0.3246, 0.2568, 0.1807], ["Tb", "2i", 0.4159, 0.9625, 0.6747], ["Tb", "2i", 0.4747, 0.2972, 0.9024], ["B", "2i", 0.4671, 0.8168, 0.8753], ["Br", "1a", 0, 0, 0], ["Br", "2i", 0.0627, 0.348, 0.2326], ["Br", "2i", 0.1139, 0.7038, 0.4655], ["Br", "2i", 0.1569, 0.0571, 0.698], ["Br", "2i", 0.2244, 0.4077, 0.9413], ["Br", "2i", 0.2811, 0.7562, 0.1802], ["Br", "2i", 0.3568, 0.1158, 0.4186], ["Br", "2i", 0.4059, 0.4573, 0.6496]], "relaxed_in": "r²SCAN+rVV10", "starting_structure": "a measured one from the Crystallography Open Database"}, "values": {"plasma_frequency_eV": 1.12, "rms_fermi_velocity_1e5_m_per_s": 2.09, "resistivity_times_mean_free_path_1e-16_ohm_m2": 85.5, "lowest_plasma_frequency_eV": 0.66, "highest_plasma_frequency_eV": 1.51, "resistivity_times_mean_free_path_along_best_axis_1e-16_ohm_m2": 50.1, "resistivity_times_mean_free_path_along_worst_axis_1e-16_ohm_m2": 194}, "ground_state": {"method": "r²SCAN+rVV10", "program": "our DFT code", "energy_above_hull_meV_per_atom": 0, "magnetic_order_without_4f_moments": "none"}, "notes_on_the_results": {"notes": ["The plasma frequency is 1.51 eV at 16° from b, 1.03 at 17° from the normal to the bc plane and 0.66 at 16° from the normal to the ab plane, with a root mean square of 1.12. On their own k-mesh, these sums have 0.31 states per eV and atom at the Fermi level.", "The resistivity times λ is 50.1 × 10⁻¹⁶ Ω m² at 11° from b, 100 at 18° from the normal to the bc plane and 194 at 12° from the normal to the ab plane, with a harmonic mean of 85.5."]}, "run_times": {"this_property": ["Our DFT code, r²SCAN+rVV10 single point with band energies, 7 runs (27 atoms, 80 k-points): from 48 s (bands at 62 k-points) to 4.4 min (bands at 1,156 k-points) on 16 vCPUs (AMD EPYC), summing to 13 min.", "BoltzTraP2, band interpolation and Boltzmann transport, 4 runs (27 atoms, 5 bands): from 2 s (62 irreducible k-points) to 6 s (1,156 irreducible k-points) on 4 vCPUs (Intel Xeon), summing to 12 s.", "Together these used 3.4 vCPU-hours."]}}